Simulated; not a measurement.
{"formula": "RbK4CuAs2", "space_group": "P6_3/mmc", "property": "band gap", "method": {"name": "HSE06, without phonons or spin–orbit coupling, but for the values that name the coupling", "program": "dft", "known_error": "In our tests on 80 compounds of Cu or Ag, HSE06 missed the measured gap by 0.35 eV on average, and was usually too narrow."}, "structure": {"cell": {"a": 5.736, "c": 18.634}, "sites": [["Rb", "2c", "1/3", "2/3", 0.25], ["K", "4e", 0, 0, 0.145], ["K", "4f", "1/3", "2/3", 0.0494], ["Cu", "2d", "1/3", "2/3", 0.75], ["As", "4f", "1/3", "2/3", 0.6262]], "relaxed_in": "r²SCAN+rVV10", "starting_structure": "a calculated one, made by putting other elements into a structure from the Materials Project or the Crystallography Open Database and relaxing it with the learned potential PET-OMat"}, "values": {"band_gap_eV": 1.01, "gap_type": "indirect", "valence_top_at": "M", "conduction_bottom_at": "Γ", "least_direct_gap_eV": 1.06, "least_direct_gap_at": "Γ", "band_gap_with_spin_orbit_eV": 1.0}, "ground_state": {"method": "r²SCAN+rVV10", "program": "dft", "energy_above_hull_meV_per_atom": 1, "band_gap_eV": 0.63, "magnetic_order": "none"}, "notes_on_the_results": {"notes": ["The gap with spin–orbit coupling is HSE06's, less the 0.01 eV that the coupling takes from the gap in r²SCAN on this structure.", "In r²SCAN the coupling makes the gap direct."]}, "run_times": {"this_property": ["HSE06 single point with band energies (16 atoms, 50 k-points, bands at 4 k-points): 41 s on 32 vCPUs (Intel Xeon).", "r²SCAN single point, 2 runs (16 atoms): 23 s (32 k-points) and 42 s (98 k-points) on 4 vCPUs (Intel Xeon).", "r²SCAN single point with band energies (16 atoms, 72 k-points, bands at 47 k-points): 23 s on 16 vCPUs (Intel Xeon).", "r²SCAN single point with band energies (16 atoms, 72 k-points, bands at 8 k-points): 37 s on 4 vCPUs (Intel Xeon).", "r²SCAN+SOC single point with band energies (16 atoms, 50 k-points, with a search for the band edges over many further k-points): 17 s on 16 vCPUs (Intel Xeon).", "Together these used 39 vCPU-minutes.", "Of these, the runs added for a study of the band edges with spin–orbit coupling (methods run: r²SCAN, r²SCAN+SOC) used 17 vCPU-minutes.", "A calculation may also rest on runs that weren't added for it."]}}